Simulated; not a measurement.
{"formula": "Rb6BiSb", "space_group": "P-6m2", "property": "band gap", "method": {"name": "HSE06, without phonons or spin–orbit coupling, but for the values that name the coupling", "program": "dft", "known_error": "In our tests on 27 semiconductors to which it gave under 1 eV, HSE06 missed the measured gap by 0.2 eV on average."}, "notes": ["The change that spin–orbit coupling makes to the gap is from HSE06 made self-consistent with it.", "The gap with the coupling is the one to compare with measurement.", "In our tests on 16 gaps under 4 eV, HSE06 with the coupling was 0.2 eV narrower than measured on average, and it can be 1 eV narrower in an ionic crystal.", "The remaining notes are on the crystal's structure and ground state.", "The ground state's two gaps alone don't show whether spin–orbit coupling has inverted the bands."], "caution": "Some of these results are doubtful; see the notes after them.", "values": {"band_gap_eV": 0.45, "gap_type": "indirect", "valence_top_at": "M", "conduction_bottom_at": "Γ", "least_direct_gap_eV": 0.58, "least_direct_gap_at": "Γ", "band_gap_with_spin_orbit_eV": 0.16, "least_direct_gap_with_spin_orbit_eV": 0.2}, "structure": {"cell": {"a": 6.356, "c": 11.217}, "sites": [["Rb", "1a", 0, 0, 0], ["Rb", "1b", 0, 0, 0.5], ["Rb", "2h", "1/3", "2/3", 0.3355], ["Rb", "2i", "2/3", "1/3", 0.1686], ["Bi", "1c", "1/3", "2/3", 0], ["Sb", "1f", "2/3", "1/3", 0.5]], "relaxed_in": "r²SCAN+rVV10", "starting_structure": "a calculated one from the Open Quantum Materials Database"}, "ground_state": {"method": "r²SCAN+rVV10", "program": "dft", "energy_above_hull_meV_per_atom": 4, "band_gap_eV": 0.27, "band_gap_with_spin_orbit_eV": 0.07, "magnetic_order": "none"}, "notes_on_the_results": {"notes": ["In so narrow a gap the coupling may have inverted the bands, which this calculation doesn't check."]}, "run_times": {"this_property": ["HSE06 single point with band energies, 6 runs (8 atoms): from 29 s (18 k-points, bands at 3 k-points) to 57 s (75 k-points, bands at 5 k-points) on 16 vCPUs (Intel Xeon), summing to 4.2 min.", "HSE06+SOC single point with band energies, 3 runs (8 atoms, 32 k-points): from 2.0 min (bands at 1 k-point) to 3.6 min (bands at 3 k-points) on 32 vCPUs (Intel Xeon), summing to 9.3 min.", "Together these used 6.1 vCPU-hours."]}}